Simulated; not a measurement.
{"formula": "PbSnTe2", "space_group": "R3m", "property": "surface energy and band edges", "of": {"face": "(0 1 -1 2)", "terminations": ["half a plane of Pb, with Te at 0.68 Å beneath it as cut", "half a plane of Pb, with Te at 1.67 Å beneath it as cut"]}, "method": {"name": "r²SCAN+rVV10 on a slab", "program": "dft"}, "notes": ["The cut leaves half of one plane on each side, and a face that ends in a whole plane can have very different values.", "The cut breaks 5.3 Sn–Te (3.03 to 3.33 Å) and 4.0 Pb–Te (3.10 Å) bonds per nm², besides 4.0 Pb–Te (3.60 Å) contacts, for the two new faces together.", "The slab's two sides differ, so its energy and stress are their means, and any pair of numbers is in the order of the terminations.", "The slab is bare and stoichiometric. A learned potential (PET-OMat) chose its cut.", "The values leave out spin–orbit coupling.", "The remaining notes are on the crystal's structure and ground state.", "Without spin–orbit coupling, the gap in r²SCAN+rVV10 of a compound of Pb, Bi or Po can be far wider than the real one, as it is in PbTe and Bi₂Te₃.", "With spin–orbit coupling a gap in r²SCAN+rVV10 is usually too narrow, so it needn't be nearer the real one than the gap without."], "caution": "Some of these results are doubtful; see the notes after them.", "structure": {"cell": {"a": 4.42, "c": 24.235}, "sites": [["Pb", "3a", 0, 0, 0], ["Sn", "3a", 0, 0, 0.172], ["Te", "3a", 0, 0, 0.5937], ["Te", "3a", 0, 0, 0.7713]], "relaxed_in": "r²SCAN+rVV10", "starting_structure": "a calculated one from the Alexandria database", "slab": {"atoms": 48, "thickness_A": 21.9, "surface_cell": {"a": 4.42, "b": 16.94, "gamma": 90.0}}}, "values": {"mean_surface_energy_J_per_m2": null, "ionisation_energy_eV": null, "electron_affinity_eV": null}, "ground_state": {"method": "r²SCAN+rVV10", "program": "dft", "energy_above_hull_meV_per_atom": 58, "magnetic_order": "none"}, "notes_on_the_results": {"notes": ["As cut, the slab seems to have an electric field inside, from a polar cut or from charge that passes between its sides, and it wasn't relaxed. Another termination of this face needn't have one. Such a field tilts a slab's levels, and makes its energy depend on its thickness. So its figures are unreliable, and none is given as a value.", "The remaining notes are on the crystal's structure and ground state.", "Another structure of this formula, one from the Materials Project in space group R-3m, lies 53 meV per atom below the crystal."], "on_the_method": {"known_error": "None applies, since it gives no value."}}, "run_times": {"this_property": ["The learned potential PET-OMat, first guess at the structure, which DFT may not use (4 atoms): 7 s on 4 vCPUs (Intel Xeon).", "The learned potential PET-OMat, screening and relaxations of candidate slabs, 6 runs (at most 128 atoms): from 18 s (1 face) to 3.3 min (12 faces) on 16 vCPUs, summing to 5.7 min.", "r²SCAN+rVV10 single point, 33 runs: from 15 s (12 atoms, 169 k-points, cell with vacuum) to 3.7 min (24 atoms, 91 k-points, cell with vacuum) on 16 vCPUs, summing to 31 min.", "r²SCAN+rVV10 single point, 18 runs: from 10 s (4 atoms, 245 k-points) to 1.7 min (4 atoms, 1,716 k-points) on 4 vCPUs (AMD EPYC), summing to 11 min.", "r²SCAN+rVV10 relaxation in a fixed cell, 9 runs (cell with vacuum): from 34 s (20 atoms, 15 k-points, 7 steps) to 78 s (40 atoms, 10 k-points, 8 steps) on 16 vCPUs (AMD EPYC), summing to 7.2 min.", "r²SCAN+rVV10 single point with band energies, 4 runs (21 k-points, bands at 21 k-points, cell with vacuum): from 43 s (28 atoms) to 1.7 min (40 atoms) on 16 vCPUs, summing to 4.9 min.", "r²SCAN+rVV10 single point with band energies, 2 runs (4 atoms, bands at 1 k-point): 6 s (108 k-points) and 8 s (196 k-points) on 4 vCPUs (AMD EPYC).", "HSE06 single point with band energies (4 atoms, 108 k-points, bands at 9 k-points): 20 s on 16 vCPUs (AMD EPYC).", "HSE06 single point, 4 runs (8 k-points, cell with vacuum): from 7.0 min (20 atoms) to 23 min (28 atoms) on 16 vCPUs (AMD EPYC), summing to 60 min.", "Together these used 30 vCPU-hours.", "These runs were for 13 cuts of its faces together."]}}